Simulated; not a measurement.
{"formula": "Zr2IrCu", "space_group": "Pmc2_1", "property": "orbital make-up of the electronic states", "method": {"name": "r²SCAN, with Löwdin's projections of the states", "program": "our DFT code", "known_error": "In our tests on 61 crystals, our DFT code and VASP agreed within 0.05 eV on a centre and 1 point on a share nine times in ten, but another choice of orbitals often changes a share by 10 to 60% of itself, and typically moves a centre by 0.1 eV, or by 0.3 for an early metal's d and 0.7 for a metal's p."}, "notes": ["Our DFT code projects the states on free atoms' orbitals, made orthogonal by Löwdin's method, and our own script averages over energy, so counts and shares are approximate.", "A shell's centre is the mean energy of the middle 80% of its filled states, over all its element's atoms, and its marks are the means around their 10% and 90% points. Its count includes its share of the bonds, so a formally empty shell has one too.", "Energies are from the Fermi level, and states are counted down to −12 eV, or −17 for Zr 4d. A shell may have gaps between its marks, so its centre is a mean and needn't be a level. Weight in a distant band can pull a mark far out, and the centre too.", "Densities of states are of both spins, and are converged to about 5%, except beside narrow peaks and in dips. Those at the Fermi level are averaged over about 0.1 eV, so beside a steep edge they take in its tail.", "The rest of the states lies in shells that aren't named, such as most elements' outer s, or in no orbital, as between the atoms. Most metals' empty p shells aren't projected on, so their neighbours' counts and shares take in part of that weight.", "These states are calculated without spin–orbit coupling, which would split Ir 5d."], "caution": "The crystal's structure or ground state is in some doubt; see the notes after the results.", "structure": {"cell": {"a": 4.282, "b": 5.38, "c": 6.299}, "sites": [["Zr", "2a", 0, 0.1246, 0], ["Zr", "2b", 0.5, 0.4018, 0.3525], ["Ir", "2a", 0, 0.3856, 0.6321], ["Cu", "2b", 0.5, 0.091, 0.7147]], "relaxed_in": "r²SCAN", "starting_structure": "a calculated one, made by putting other elements into a structure from the Materials Project or the Crystallography Open Database and relaxing it with the learned potential PET-OMat"}, "values": {"filled_shells": {"Zr 4d": {"electrons_per_atom": 3.1, "centre_eV": -2.42, "lower_mark_eV": -4.8, "upper_mark_eV": -0.3}, "Ir 5d": {"electrons_per_atom": 8.0, "centre_eV": -3.26, "lower_mark_eV": -4.6, "upper_mark_eV": -1.8}, "Cu 3d": {"electrons_per_atom": 9.6, "centre_eV": -3.54, "lower_mark_eV": -4.4, "upper_mark_eV": -2.6}}, "states_at_the_fermi_level_per_eV_per_atom": 0.67, "mean_states_per_eV_per_atom_in_ranges_from_the_fermi_level": {"−1.5 to 0 eV": 0.64, "−0.3 to 0 eV": 0.69, "0 to 0.3 eV": 0.78, "0 to 1.5 eV": 0.81}, "shares_at_the_fermi_level_percent": {"Zr 4d": 65, "Ir 5d": 8, "Cu 3d": 3, "the rest": 24}, "states_at_the_fermi_level_per_eV_per_atom_of_its_element": {"Zr 4d": 0.87, "Ir 5d": 0.21, "Cu 3d": 0.091}}, "ground_state": {"method": "r²SCAN", "program": "our DFT code", "energy_above_hull_meV_per_atom": 39, "magnetic_order": "none"}, "notes_on_the_results": {"notes": ["Within 1.5 eV of the Fermi level the density of states, per eV and atom and averaged over about 0.1 eV, is highest (1.19) at +1.30 eV. Within 1.5 eV of the Fermi level it is lowest (0.37) at the lower end of that range.", "The remaining notes are on the crystal's structure and ground state.", "The crystal lies 39 meV per atom above another structure of this formula, one from Alexandria in space group P2_1/m."]}, "run_times": {"this_property": ["Our DFT code, r²SCAN single point with density of states (8 atoms, 336 k-points, 1,980-point k-mesh for the density of states): 41 s on 16 vCPUs (AMD EPYC)."]}}